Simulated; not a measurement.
{"formula": "ZrMo5", "space_group": "C2/m", "property": "optical response and colour of a metal", "method": {"name": "r²SCAN", "program": "dft", "known_error": "In our tests on 21 metals, its reflectance near 633 nm missed the measured one by 4 percentage points in the median, but by 19 to 28 in copper, TiN and AuAl₂, and in an earlier test by 38 in VN."}, "notes": ["The spectrum is that of independent particles, without local fields or spin–orbit coupling. The free electrons' damping isn't calculated, but taken as 0.1 eV. The transitions between bands are smeared by 0.1 eV, and their lifetimes, which would smooth peaks and dips, are left out.", "A reflectance is a flat surface's at normal incidence, and the colour is that of its mirror reflection in daylight. They and ε are means over polarisations. The film is free-standing and has that mean ε, and the sunlight is AM1.5G. The sphere is far smaller than the wavelength, and a value for a range is a mean over photon energy. The dip is the lowest clear local minimum from 390 to 750 nm, and its place is only rough.", "The lowest plasmon is taken as the first energy at which ε₁ rises through zero with an ε₂ under 2, or under 5 if that zero is sharp. The strongest peak of energy loss can lie far higher. Over 8 eV ε₁ often grazes zero, so the plasmon can be many eV wide, and another zero could have counted. Its energy hasn't been tested against measurement."], "values": {"unscreened_plasma_energy_of_free_electrons_eV": 6.59, "least_unscreened_plasma_energy_over_polarisations_eV": 5.82, "polarisation_of_plasmon_and_onset": "in the direction in which the crystal conducts best", "lowest_plasmon_eV": 11.11, "interband_onset_eV": null, "reflectance_percent": {"450 nm": 58, "550 nm": 61, "633 nm": 61, "650 nm": 62}, "permittivity_at_633_nm": {"ε1": -1.9, "ε2": 31}, "dip_in_reflectance": {"wavelength_nm": 400, "reflectance_percent": 56}, "interband_ε2": {"0.5 eV": 71, "0.75 eV": 49, "1 eV": 41, "1.25 eV": 39, "1.5 eV": 34, "2 eV": 30, "3 eV": 23, "5 eV": 16}, "plasmonic_quality_−ε1/ε2_at_633_nm": 0.06, "colour_CIELAB": {"L*": 82, "a*": -1, "b*": 2, "C*": 2}, "sunlight_absorbed_by_an_opaque_piece_percent": 33, "daylight_through_a_10_nm_film_percent": 14, "width_of_hyperbolic_range_eV": 0.0, "absorption_of_a_small_sphere_in_water_um2_per_um3": {"400 to 700 nm": 9.7, "700 to 1350 nm": 3.7}, "mean_interband_ε2_from_800_to_2500_nm": 44}, "structure": {"cell": {"a": 10.174, "b": 3.195, "c": 6.418, "beta": 108.62}, "sites": [["Zr", "2a", 0, 0, 0], ["Mo", "2c", 0, 0, 0.5], ["Mo", "4i", 0.3273, 0, 0.6572], ["Mo", "4i", 0.33, 0, 0.1726]], "relaxed_in": "r²SCAN", "starting_structure": "a calculated one from the Alexandria database"}, "ground_state": {"method": "r²SCAN", "program": "dft", "energy_above_hull_meV_per_atom": 53, "magnetic_order": "none"}, "notes_on_the_results": {"notes": ["The free electrons' plasma energy is 6.59 eV (6.9 nearly perpendicular to the ab plane, 6.9 along b and 5.8 at 7° from a). The plasmon is given for light polarised in the direction in which the crystal conducts best. That polarisation's ε₁ first rises through zero at 1.92 eV, but with an ε₂ of 30 that is too damped to count as a plasmon. The lowest zero that is sharp, or has little loss, is the plasmon at 11.11 eV.", "For light polarised in the direction in which the crystal conducts best, the ε₂ of the transitions between bands is already over 1 at 0.3 eV, the lowest energy that is looked at, so no onset is given. A clear window, in which it stays under 1 just above the plasmon, is looked for only where the plasmon lies under 5 eV.", "At 633 nm, by axis, ε is −5.0 + 32i nearly perpendicular to the bc plane, −1.5 + 30i along b and 0.94 + 30i at 7° from c. Depending on the polarisation, the reflectance runs from 59 to 64%, a contrast of 4 points by the unrounded values.", "The absorption of a small sphere of it in water has no strong, clear peak between 0.5 and 5 eV, but rises to 28 μm² per μm³ by 5 eV. The sphere's plasmon needs ε₁ near −3.5 and a small ε₂.", "From 1.87 eV to 2.22 eV, ε₁ is negative for one polarisation and positive for another, and that is the widest of several such stretches. But to count as hyperbolic it has to be larger in size than ε₂ in both, and no such range is 0.05 eV wide. Within that stretch it comes nearest at 2.08 eV, where ε is −3.9 + 30i nearly perpendicular to the bc plane and 1.6 + 31i at 8° from c."]}, "run_times": {"this_property": ["r²SCAN single point with independent-particle optics (6 atoms, 756 k-points, 104 bands, k·p interpolation between the k-points): 2.4 min on 4 vCPUs (AMD EPYC)."]}}